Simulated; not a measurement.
{"formula": "Fe2P", "space_group": "P-62m", "property": "relaxed structure and ground state", "method": {"name": "MS2", "program": "VASP 6.6.1", "in_general": "The crystal is relaxed with density functional theory in VASP, a plane-wave PAW code, using MS2, a meta-GGA functional, with spin. DFT starts from a learned potential's guess (PET-MAD or PET-OMat) where that lies near the starting structure, and from the starting structure too where the guess goes far. A few collinear magnetic orders are tried wherever a moment survives, and the relaxation keeps the starting symmetry unless such an order lowers it. All this is at 0 K, for perfectly ordered crystals, without zero-point energy, spin–orbit coupling, a Hubbard U or long-range dispersion forces. VASP gives the energies, forces and stresses, and our own optimiser moves the atoms and the cell, with the stress corrected for the finite cutoff. In our tests, runs on one structure settled in states up to 0.17 eV per atom apart, and volumes were up to 8% too small.", "caveats": ["In our tests on magnetic metals, MS2's runs in VASP on one structure settled in states up to 0.17 eV per atom apart."]}, "structure": {"cell": {"a": 5.75, "c": 3.41}, "sites": [["Fe", "3f", 0.415, 0, 0], ["Fe", "3g", 0.743, 0, 0.5], ["P", "1a", 0, 0, 0], ["P", "2d", "1/3", "2/3", 0.5]], "relaxed_in": "MS2", "starting_structure": "a measured one from the Crystallography Open Database", "before_relaxation": {"space_group": "P-62m", "cell": {"a": 5.868, "c": 3.458}, "sites": [["Fe", "3f", 0.404, 0, 0], ["Fe", "3g", 0.745, 0, 0.5], ["P", "1a", 0, 0, 0], ["P", "2d", "1/3", "2/3", 0.5]]}}, "values": {"volume_Å3_per_atom": 10.85, "density_g_per_cm3": 7.28, "formation_energy_eV_per_atom": -0.414, "band_gap_eV": 0.0, "magnetic_order": "antiferromagnetic", "net_spin_moment_μB_per_formula_unit": 0.0, "largest_atomic_spin_moment_μB": 2.0}, "measured": ["Measured at 295 K: a = 5.868 Å and c = 3.458 Å (Fujii et al., Journal of the Physical Society of Japan, 1979; COD 9012615). The relaxed volume is 5.3% smaller. In the measured cell, the relaxed fractional coordinates put every atom within 0.07 Å of its measured place."], "notes_on_the_results": {"notes": ["Relaxed Fe₂P: space group P-62m, 9 atoms in the primitive cell, 10.85 Å³ per atom, 7.28 g/cm³", "Neighbours: Fe1 has 5 P (1 at 2.39 and 4 at 2.43 Å) and 6 Fe (2 at 2.54 and 4 at 2.69 Å). Fe2 has 4 P (2 at 2.17 and 2 at 2.26 Å) and 8 Fe (2 at 2.54, 2 at 2.56 and 4 at 2.69 Å) [FeP₄ tetrahedron, angles 98 to 115°]. P1 has 9 Fe (6 at 2.26 and 3 at 2.39 Å) [PFe₉ tricapped trigonal prism]. P2 has 9 Fe (3 at 2.17 and 6 at 2.43 Å) [PFe₉ tricapped trigonal prism].", "Formation energy: −0.414 eV per atom, from ferromagnetic bcc Fe (space group Im-3m) and black P (space group Cmce; measured enthalpies usually start from red P or else from white P, which lies higher).", "Magnetism: antiferromagnetic, with no net moment. Spins are parallel out to 2.56 Å, and opposed in 2/3 of the Fe1–Fe2 pairs at 2.69 Å and in 2/3 of the Fe1–Fe1 pairs at 3.00 Å. The moments within atomic spheres, whose radii are about 0.4 of each atom's shortest bond and so grow with it, are Fe1 ±2.00 and ±1.63; Fe2 ±1.00 and ±0.97 μB.", "This is the lowest state found from 17 collinear starts. On the structure relaxed from parallel spins, rougher runs with fewer k-points give the states these energies in meV per Fe, by the share of pairs that are opposed: this order (none of Fe1–Fe2 at 2.52 Å, none of Fe2–Fe2 at 2.57 Å, 2/3 of Fe1–Fe2 at 2.70 Å and 2/3 of Fe1–Fe1 at 4.18 Å), −30; parallel, 0; none of Fe1–Fe2 at 2.52 Å, 2/3 of Fe2–Fe2 at 2.57 Å, 2/3 of Fe1–Fe2 at 2.70 Å and none of Fe1–Fe1 at 4.18 Å, +16.8; all of Fe1–Fe2 at 2.52 Å, none of Fe2–Fe2 at 2.57 Å, all of Fe1–Fe2 at 2.70 Å and none of Fe1–Fe1 at 4.18 Å, +98. With each relaxed and with the full k-points, this state lies 34 meV per Fe below parallel spins. The list leaves out further states, from +18.0 up.", "This order strains the crystal by up to 0.3% and shifts atoms by up to 0.03 Å, which is averaged out in the structure above.", "Band gap (MS2): none, so it is a metal. The density of states at the Fermi level, averaged over about 0.1 eV, is 0.32 per eV per atom."]}, "run_times": {"this_calculation": ["VASP, MS2 single point, 11 runs (9 atoms, light settings): from 3.7 min (360 k-points) to 71 min (243 k-points, spin-polarised) on 4 vCPUs (AMD EPYC), summing to 5.0 h.", "VASP, MS2 single point, 11 runs (spin-polarised): from 16 min to 52 min (both of those: 18 atoms, 180 k-points, light settings) on 16 vCPUs, summing to 5.4 h.", "VASP, MS2 single point (18 atoms, 240 k-points, spin-polarised): 4.3 h on 32 vCPUs (AMD EPYC).", "The learned potential PET-OMat, finite-difference Hessian to precondition DFT's relaxation, 3 runs: from 9 s (9 atoms) to 14 s (18 atoms) on 4 vCPUs (AMD EPYC), summing to 36 s.", "VASP, MS2 relaxation, 2 runs (spin-polarised): 19 min (9 atoms, 243 k-points, 5 steps) and 95 min (18 atoms, 135 k-points, 6 steps) on 16 vCPUs (AMD EPYC).", "VASP, MS2 relaxation, with its SCF unconverged (18 atoms, 5×5×5 k-mesh, spin-polarised): 4.4 h on 32 vCPUs (AMD EPYC).", "VASP, check of an input that wasn't run, unfinished: 2 s on 32 vCPUs (AMD EPYC).", "VASP, MS2 relaxation, unfinished (18 atoms, 5×5×5 k-mesh, spin-polarised): 5.0 h on 32 vCPUs (AMD EPYC).", "VASP, MS2 single point with band energies (18 atoms, 240 k-points, bands at 130 k-points, spin-polarised): 55 min on 16 vCPUs (AMD EPYC).", "Together these used 589 vCPU-hours."]}}